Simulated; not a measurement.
{"formula": "BaGeSi3O9", "space_group": "P-6c2", "property": "doping limits", "method": {"name": "r²SCAN supercells of the charged native defects, at one k-point, corrected for their size, and set against HSE06's band edges", "program": "VASP 6.6.1, with our DFT code for the band edges and the permittivity, and pydefect 0.10.1 for the correction", "known_error": "Where two crystals' limits differed by 0.75 eV or more, the one with the lower value had reached the higher measured carrier density in 26 of 26 p-type pairs, mostly against three oxides, and 36 of 47 n-type ones, and in wide gaps the limits can be too hopeful by 0.7 eV or more."}, "notes": ["A limit is the Fermi level at which the first of these native defects costs nothing, and says nothing of whether a dopant dissolves or is shallow.", "The remaining notes are on the crystal's structure and ground state.", "The gap in r²SCAN is typically 20 to 30% too narrow, by our tests."], "caution": "Some of these results are doubtful; see the notes after them.", "values": {"host_band_gap_eV": 6.0, "p_type_limit_above_valence_band_eV": 0.77, "n_type_limit_below_conduction_band_eV": 1.01, "growth_for_these_limits": "the best for each doping", "are_only_lower_bounds": true}, "structure": {"cell": {"a": 6.599, "c": 9.572}, "sites": [["Ba", "2a", 0, 0, 0], ["Ge", "2c", "1/3", "2/3", 0], ["Si", "6k", 0.4529, 0.039, 0.25], ["O", "6k", 0.4075, 0.2635, 0.25], ["O", "12l", 0.1013, 0.4281, 0.1097]], "relaxed_in": "r²SCAN", "starting_structure": "a calculated one from the Materials Cloud three-dimensional crystals database, as copied in the data set Massive Atomic Diversity"}, "ground_state": {"method": "r²SCAN", "program": "our DFT code", "energy_above_hull_meV_per_atom": 0, "magnetic_order": "none"}, "notes_on_the_results": {"notes": ["The limits are from vacancies of Ba, Ge, Si and O; the vacancy of a whole Si₃O₉ ion; interstitial Ba, Ge, Si and O; the antisites O on Ba, O on Si, O on Ge, Ba on O, Si on O, Ge on O, Ge on Ba and Ge on Si. Net charges are in brackets, with any spin. With its electrons paired, each is taken at its usual charges, or, if it has none, at growing charges of both signs, up to one that is too great for it, and beyond 4 only as far as its ions' full charges lead. Unpaired electrons are tried where one of those states has a level for them. A listed state needn't be the defect's stable one anywhere in the gap, and at a high charge may include carriers that the host traps beside it. No molecular ion was calculated as an interstitial. The supercell has 84 atoms, and its images lie 9.6 Å apart. There, at one mean-value k-point, away from Γ, VASP relaxed 128 defect structures with PBEsol, and then, with r²SCAN, each defect's best at each charge that it held. A relaxation stops, often at its first step in the second functional, once it is predicted to gain under 4 meV more in the first or 8 meV in the second, and that gain is counted. One that runs out of steps may have up to 50 meV left. The size correction (after Kumagai and Oba) uses a static permittivity of 7.6 to 8.5 by axis.", "Aligned by the mean electrostatic potential, HSE06's valence-band top lies 0.86 eV below r²SCAN's, and its conduction-band bottom 0.33 eV above r²SCAN's, whose gap is 4.80 eV with the supercell's settings. The chemical potentials are bounded by the crystal's competing phases, calculated in our DFT code with r²SCAN at 0 K, and by O₂ at 1000 K and 1 bar, with free energies from CODATA and the NIST-JANAF tables. Any lower form of its own formula is ignored.", "p-type limit: 0.77 eV, counted from the valence-band top into the gap. With the Fermi level there, interstitial Ba (2+) costs nothing. This is in the growth that favours p-type doping most, with chemical potentials, counted from the elements at 0 K, of −6.48 eV for Ba, −3.24 eV for Ge, −6.86 eV for Si and −1.10 eV for O, in equilibrium with O₂ gas at 1000 K and 1 bar, solid SiO₂ from the Materials Project and solid BaGe₄O₉ from the Materials Project.", "In that growth, with the Fermi level at the valence-band top, the formation energies, in the order in which the donors would pin it, are −1.53 eV for interstitial Ba (2+), −4.54 eV for the Si₃O₉ vacancy (6+), −1.66 eV for the Si₃O₉ vacancy (5+, spin 1/2), −1.19 eV for interstitial Si (4+), −1.18 eV for Ba on O (4+), −0.16 eV for the O vacancy (2+), 0.22 eV for interstitial Ge (2+), 0.63 eV for Ge on O (4+), 0.79 eV for Ge on O (5+, spin 1/2), 1.33 eV for Ba on O (3+, spin 1/2), 1.98 eV for interstitial Si (3+, spin 1/2), 3.29 eV for Si on O (4+), 2.56 eV for Ge on O (3+, spin 1/2), 3.12 eV for Ba on O (2+), 5.63 eV for Si on O (3+, spin 1/2), 3.83 eV for Ge on O (2+), 2.37 eV for the O vacancy (+, spin 1/2), 5.69 eV for Si on O (2+), 3.67 eV for interstitial Ge (+, spin 1/2), 6.65 eV for O on Si (+, spin 3/2), 7.69 eV for Ba on O (+, spin 1/2), 9.94 eV for O on Ge (+, spin 3/2) and 9.95 eV for Si on O (+, spin 1/2). Where a defect costs more at a greater charge, by these energies it never takes that charge with the Fermi level in the gap. For Si on O (6+), a lower form of Si on O (3+, spin 1/2) and Ge on O (+) there is only a rough estimate from PBEsol, by which each would pin the Fermi level later. Interstitial Ba (2+) has 12 O at 2.70 to 2.99 Å and 6 Si at 3.12 Å.", "n-type limit: 1.01 eV, counted from the conduction-band bottom into the gap. With the Fermi level there, the Ba vacancy (2−) costs nothing. This is in the growth that favours n-type doping most, with chemical potentials, counted from the elements at 0 K, of −4.21 eV for Ba, 0.00 eV for Ge, −3.57 eV for Si and −2.81 eV for O, in equilibrium with elemental Ge, solid Ba₂Si₃O₈ from the Materials Project and solid BaSiO₃ from the Materials Project.", "In that growth, with the Fermi level at the conduction-band bottom, the formation energies, in the order in which the acceptors would pin it, are −2.03 eV for the Ba vacancy (2−), −1.41 eV for interstitial O (2−), −0.88 eV for Ge on Si (2−), −1.59 eV for O on Ba (4−), −0.16 eV for the Si vacancy (4−), 0.15 eV for Ge on Si (−, spin 1/2), 0.88 eV for O on Ba (3−, spin 1/2), 1.05 eV for the Si vacancy (3−, spin 1/2), 1.51 eV for the Ge vacancy (4−), 1.66 eV for O on Si (4−), 3.02 eV for O on Ge (5−, spin 1/2), 4.06 eV for O on Ge (4−), 3.92 eV for O on Si (3−, spin 1/2), 2.88 eV for O on Ba (2−), 3.48 eV for Ge on O (2−), 6.53 eV for O on Ge (3−, spin 1/2), 2.19 eV for interstitial O (−, spin 1/2), 5.46 eV for O on Si (2−), 3.41 eV for the Ba vacancy (−, spin 1/2), 7.28 eV for Si on O (2−), 4.03 eV for Ge on O (−, spin 1/2), 8.91 eV for O on Ge (2−), 6.90 eV for O on Ba (−, spin 1/2), 7.86 eV for Si on O (−, spin 1/2), 8.60 eV for O on Si (−, spin 1/2) and 12.34 eV for O on Ge (−, spin 1/2). For a lower form of O on Si (4−), O on Si (6−), O on Ge (6−), Ba on O (2−), Ba on O (4−) and Si on O (4−) there is only a rough estimate from PBEsol, by which each would pin the Fermi level later. Around the Ba vacancy (2−), its 12 nearest O (at first 2.76 to 3.36 Å away) move about 0.05 Å outwards.", "HSE06 often falls short in a gap this wide. DD-RSH-CAM, a hybrid whose exact exchange follows the crystal's screening in r²SCAN, puts the band edges 8.4 eV apart, by our DFT code and without spin–orbit coupling. In oxides that is often 0.5 eV or more too wide. With its edges in place of HSE06's, the same defects would give a p-type limit of 2.49 eV and an n-type limit of 1.73 eV. That can't be trusted across so large a difference, but the limits from HSE06 are probably too hopeful.", "Interstitial Ge (4+), interstitial Ge (3+), O on Ba (2+), O on Ba (+), O on Si (2+), O on Ge (2+), Ge on O (6+), Ge on Ba (2+) and Ge on Ba (+) are left out, since each doesn't hold that charge here, and takes electrons from the valence band or from distant atoms. Ge on O (4−) and Ge on O (3−) are left out, since each doesn't hold that charge here, and gives electrons to the conduction band or to distant atoms. The Ge vacancy (3−) is left out, since it gave no energy, so a limit may in truth lie deeper in the gap. Whether a defect holds a charge was tested only in PBEsol or r²SCAN, so a state that is left out might be held with the Fermi level between r²SCAN's band edge and HSE06's. The p-type limit lies beyond r²SCAN's own band edge, so such a state could pin the Fermi level sooner. One of the runs for each of O on Ba (4−) and O on Ge (3−, spin 1/2) gave no usable energy, so a cheaper form may have been missed. A hole or an electron in a wide orbital that is made of a band's own states is taken to move with that band's edge from r²SCAN to HSE06. The formation energies above include that change, which is 0.86 eV for the Ba vacancy (−, spin 1/2)."]}, "run_times": {"this_property": ["Our DFT code, r²SCAN single point (28 atoms, 48 k-points): 13 s on 4 vCPUs (AMD EPYC).", "Our DFT code, HSE06 single point with band energies (28 atoms, 18 k-points, bands at 1 k-point): 77 s on 16 vCPUs (AMD EPYC).", "Our DFT code, r²SCAN single point with band energies (28 atoms, 75 k-points, bands at 4 k-points): 19 s on 4 vCPUs (AMD EPYC).", "Our DFT code, r²SCAN DFPT Γ-point phonons, permittivity and Born charges with their ground state (28 atoms, 48 k-points, further k-points of its own for the field's response): 85 s on 16 vCPUs (AMD EPYC).", "pydefect, finite-size charge corrections, 176 runs: 2 to 4 s each on 4 vCPUs, summing to 6.6 min.", "Our DFT code, r²SCAN DFPT permittivity and Born charges with their ground state (28 atoms, 48 k-points, further k-points of its own for the field's response): 97 s on 4 vCPUs (Intel Xeon Platinum 8488C).", "Our DFT code, RPA@r²SCAN dielectric matrix at one q-point with its ground state (28 atoms, 4 k-points, 1,506 empty bands, 150 eV screening cutoff): 44 s on 16 vCPUs (AMD EPYC).", "Our DFT code, DD-RSH-CAM single point (28 atoms, 18 k-points): 53 s on 16 vCPUs (AMD EPYC).", "Our DFT code, DD-RSH-CAM's screened stand-in single point with band energies (28 atoms, 18 k-points, bands at 1 k-point): 70 s on 16 vCPUs (AMD EPYC).", "Its runs, timed or not, include those on the perfect crystal, and any on an element, but not those behind its hull of competing phases."]}}